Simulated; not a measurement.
{"formula": "C2H8CdCl2N4S2", "space_group": "Pmn2_1", "property": "band gap under pressure", "method": {"name": "r²SCAN+rVV10, from cells of slightly less and more volume with the shape and atoms relaxed, at 0 K", "program": "dft", "known_error": "In our tests of r²SCAN on nine mostly stiff crystals without moments, the gap's dE/d ln V was on average 1.0 eV from the measured one and its dE/dP 7 meV per GPa, though a soft crystal's error per GPa can be many times that."}, "notes": ["Its molecules, chains or layers are only weakly bound to one another, so the modulus, and any slope per GPa, is rough.", "The remaining notes are on the crystal's structure and ground state.", "In a crystal of molecules, the gap in r²SCAN+rVV10 was typically 35 to 45% narrower than by G₀W₀ in our tests."], "caution": "Some of these results are doubtful; see the notes after them.", "structure": {"cell": {"a": 13.219, "b": 5.758, "c": 6.183}, "sites": [["Cd", "2a", 0, 0.2391, -0.0136], ["C", "4b", 0.2382, 0.8385, 0.4241], ["N", "4b", 0.1412, 0.7806, 0.4353], ["N", "4b", 0.2374, 0.9387, 0.9324], ["H", "4b", 0.0879, 0.907, 0.4421], ["H", "4b", 0.1192, 0.6125, 0.4331], ["H", "4b", 0.1644, 0.8854, 0.922], ["H", "4b", 0.209, 0.1838, 0.4579], ["S", "4b", 0.1745, 0.3809, 0.8924], ["Cl", "2a", 0, 0.2654, 0.4057], ["Cl", "2a", 0, 0.8016, 0.9268]], "relaxed_in": "r²SCAN+rVV10", "starting_structure": "a measured one from the Crystallography Open Database"}, "values": {"gap_slope_with_pressure_meV_per_GPa": -40.7, "gap_slope_with_log_volume_eV": 0.69, "least_direct_gap_slope_with_log_volume_eV": 0.12, "hydrostatic_bulk_modulus_GPa": 16.9}, "ground_state": {"method": "r²SCAN+rVV10", "program": "dft", "energy_above_hull_meV_per_atom": 72, "band_gap_eV": 3.87, "magnetic_order": "none"}, "notes_on_the_results": {"notes": ["With 2% less and more volume (steps of 0.02 in ln V), and the shape and atoms relaxed, the pressure changes by +0.36 and −0.31 GPa, which is a bulk modulus of 16.9 GPa. Each 1% of volume changes a by 0.10%, b by 0.24% and c by 0.66%.", "The r²SCAN+rVV10 gap changes by −14 meV when squeezed and by +13 meV when stretched, so dE/d ln V is 0.69 eV and dE/dP is −40.7 meV per GPa.", "The least direct gap changes by −2 meV when squeezed and by +3 meV when stretched, so its dE/d ln V is 0.12 eV and its dE/dP is −6.9 meV per GPa.", "A slope of under 1 eV in the volume is within the method's error, so even its sign is unsure.", "The remaining notes are on the crystal's structure and ground state.", "Its volume ends 6% smaller than in the measured structure from which it began. The calculation leaves out thermal and zero-point expansion."]}, "run_times": {"this_property": ["r²SCAN+rVV10 relaxation in a fixed cell, 8 runs (38 atoms, 80 k-points): from 21 s (2 steps) to 2.9 min (7 steps) on 16 vCPUs (Intel Xeon), summing to 7.9 min.", "r²SCAN+rVV10 single point with band energies, 3 runs (38 atoms, 24 k-points, bands at 29 k-points): 17 to 22 s each on 16 vCPUs (Intel Xeon), summing to 56 s.", "Together these used 2.4 vCPU-hours."]}}